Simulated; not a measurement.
{"formula": "LiFePt6", "space_group": "Fm-3m", "property": "magnetic ground state among collinear orders", "method": {"name": "r²SCAN", "program": "dft", "known_error": "On metals of V to Ni other than oxides and halides in our tests, it told rightly whether a magnet has a net moment or is an antiferromagnet in 82 of 96, made strong magnets' net moments 14% too large on average, and gave moments to 13 of 22 that have no magnetic order. Its competing phases and elements may have used any of our builds. Put on one zero, their energies agreed within 0.13 meV per atom in nine of ten, but about one magnetic run in fifty ended in another state."}, "notes": ["The moments are spins alone, and a site's is that within a sphere whose radius is about 0.4 of its atom's shortest bond.", "The values with spin–orbit coupling rest on a further run, with no atom moved and the spins started along c. All the others leave it out.", "The polarisation is averaged over about 0.1 eV.", "Moments that are too large can reverse the polarisation's sign, as they do in iron.", "In our tests r²SCAN made most magnetic metals' net moments too large, a few by over half. A weak moment can be several times too large, and even a large one may not be real."], "caution": "Some of these results are doubtful; see the notes after them.", "structure": {"cell": {"a": 7.732}, "sites": [["Li", "4a", 0, 0, 0], ["Fe", "4b", 0.5, 0.5, 0.5], ["Pt", "24d", 0, 0.25, 0.25]], "relaxed_in": "r²SCAN", "starting_structure": "a calculated one, made by putting other elements into a structure from the Materials Project or the Crystallography Open Database and relaxing it with the learned potential PET-OMat"}, "values": {"magnetic_order": "ferromagnetic", "kind_of_order_is_decided_in_this_method": true, "net_moment_μB_per_formula_unit": 4.35, "magnetisation_T": 0.44, "site_moments_μB": {"Fe": 3.52, "Pt": 0.18}, "spin_polarisation_at_fermi_level_percent": 8, "with_spin_orbit": {"sizes_of_spin_moments_μB": {"Fe": 3.52, "Pt": 0.19}, "net_spin_moment_μB_per_formula_unit": 4.45}, "without_it_on_the_same_k_points": {"sizes_of_spin_moments_μB": {"Fe": 3.53, "Pt": 0.21}, "net_spin_moment_μB_per_formula_unit": 4.6}, "list_of_orders": [{"order": "parallel spins", "energy_meV_per_magnetic_atom": 0}, {"order": "spins opposed in 2/3 of the Fe–Fe pairs at 5.47 Å", "energy_meV_per_magnetic_atom": 33}, {"order": "spins opposed in half of the Fe–Fe pairs at 5.47 Å", "energy_meV_per_magnetic_atom": 49}, {"order": "spins opposed in 1/4 of the Fe–Fe pairs at 5.47 Å", "energy_meV_per_magnetic_atom": 54}]}, "ground_state": {"method": "r²SCAN", "program": "dft", "energy_above_hull_meV_per_atom": 0}, "notes_on_the_results": {"notes": ["By their coarse meshes of k-points, the list's energies can be several meV off.", "This is the lowest state found from five collinear starts. The list's distances and energies, per Fe, are from rougher runs with fewer k-points, on the structure relaxed from parallel spins. With the two compared states relaxed and with the full k-points, the best other state lies 35 meV per Fe higher. The list leaves out the state without moments, which lies at +1886."]}}